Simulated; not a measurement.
{"formula": "BaNbS3", "space_group": "P6_3/mmc", "property": "band gap", "method": {"name": "HSE06, without phonons or spin–orbit coupling", "program": "dft", "known_error": "In our tests HSE06 closed several narrow gaps, of up to 0.3 eV, and an optical one of 0.75 eV. A zero can also be false where the real crystal has a lower symmetry."}, "notes": ["The calculation keeps the crystal's symmetry, so it could miss a gap that needs orbitals or charges to order, or atoms to pair."], "values": {"band_gap_eV": 0.0}, "structure": {"cell": {"a": 6.924, "c": 5.714}, "sites": [["Ba", "2c", "1/3", "2/3", 0.25], ["Nb", "2a", 0, 0, 0], ["S", "6h", 0.8297, 0.6594, 0.25]], "relaxed_in": "r²SCAN", "starting_structure": "a calculated one from the Materials Project"}, "ground_state": {"method": "r²SCAN", "program": "dft", "energy_above_hull_meV_per_atom": 18, "band_gap_eV": 0.0, "magnetic_order": "none"}, "run_times": {"this_property": ["HSE06 single point with band energies (10 atoms, 80 k-points, bands at 7 k-points): 21 s on 16 vCPUs (AMD EPYC).", "HSE06 single point (10 atoms, 80 k-points): 16 s on 16 vCPUs (AMD EPYC).", "Together these used 9.9 vCPU-minutes."]}}